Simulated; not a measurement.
{"title": "Selective deposition: Ru(tmm)(CO)₃ [tricarbonyl(trimethylenemethane)ruthenium] on a layer of the inhibitor APTES [(3-aminopropyl)triethoxysilane] on amorphous SiO₂ with 4.1 OH per nm²", "layer": {"each_molecule_binds_by": "APTES + H* → SiC₇H₁₈NO₂* + C₂H₆O", "molecules_in_the_full_cell": 2, "molecules_per_nm2": 1.4, "note": "The layer is taken as given here, whether or not it would form and last at a process's temperature."}, "notation": "A star marks what is bound to the surface, and an inhibitor's group is written as its formula in square brackets.", "series": [{"series": "Selective deposition: Ru(tmm)(CO)₃ [tricarbonyl(trimethylenemethane)ruthenium] on a layer of APTES [(3-aminopropyl)triethoxysilane] on each surface", "what_changes": "the surface"}, {"series": "Selective deposition: each precursor on a layer of APTES [(3-aminopropyl)triethoxysilane] on amorphous SiO₂ with 4.1 OH per nm²", "what_changes": "the precursor"}, {"series": "Selective deposition: Ru(tmm)(CO)₃ [tricarbonyl(trimethylenemethane)ruthenium] on a layer of each inhibitor on amorphous SiO₂ with 4.1 OH per nm²", "what_changes": "the inhibitor"}], "method": {"slab": "The slab was cut from a glass that the learned potential PET-MAD-S 1.6 quenched from the melt, and that r²SCAN+rVV10 relaxed to zero stress. Its lower part is held, and the cut bonds there are capped with H or OH. That potential chose which silanols to condense, and annealed the top, and r²SCAN+rVV10 then chose among several forms. Learned potentials proposed the layer's packing. For this record DFT relaxed all but the 34 held atoms of the slab's 157 (Si₃₁C₁₄H₄₆N₂O₆₄), in a periodic cell of 12.05 by 12.04 Å at 91° (1.45 nm²) that is 32.5 Å high. Those atoms and that height are the full layer's.", "dft": "Plane-wave PAW DFT, with a cutoff of 540 eV (around which the plane waves fade out), the Γ point alone, Gaussian smearing of 0.01 eV and a dipole correction. Each gas is one molecule in a box, at the same cutoff. Structures were converged on r²SCAN+rVV10's own forces, to 0.05 eV/Å, or at worst 0.1, unless a doubt says otherwise, by our optimiser, in which a learned potential only chooses the next point. Each energy is then a single point with a search for lower electronic states, magnetic ones included. The values in HSE06-D3(BJ), optB88-vdW, rev-vdW-DF2 and ωB97M-V are such single points on r²SCAN+rVV10's structures, and not those methods' own minima or saddles.", "search": "The structures were proposed by the potential PET-MAD (PET-MAD-S 1.6, learned from r²SCAN without spin), with D3(BJ) added. For binding, the whole precursor was dropped on the layer from up to 32 starts, and the lowest were briefly annealed with the layer. A reaction's own start counts as bound too, unless the potential's way in to it has a hump that would hinder it. A lower start behind such a hump is noted, or listed as a reaction if it binds by over 1.8 eV. Each search's energies count from the lowest, in DFT, of a few forms of the layer alone, among them any lower one that it had itself made. These reactions were searched, unless a note says otherwise: the sort that is fastest on the clean face and up to two others, at the roomiest places that the layer leaves, and the likeliest of a few sorts of attack on the inhibitor. For each, the precursor was lowered into the layer from up to 32 starts, held with its bonds half made, and annealed. The lowest structures were climbed to saddles, or scanned along those bonds. Where the top was low, the precursor was also drawn back out by stages, to look for a higher point on its way in. DFT then converged the best path's top and its products, but didn't follow the path between them. A saddle has a negative curvature in DFT along the reacting bonds, and may have soft unstable motions besides. Where none was reached, the top is a structure that springs held, without the springs' energy, which can lie above or below the true saddle. Where the way in has a top too, the values are for the one whose free energy at 500 K is estimated to be higher, and each rate takes whichever is higher by its own method and temperature. A second learned potential also annealed some of the best structures, and its structure is used where DFT found that clearly lower. A lower pose or path, or another reaction altogether, may exist.", "warnings": "The optimiser's points go through the program's interface for dynamics, which can warn of a trajectory's energy whenever the search jumps to an unrelated structure. A real change of electronic state at a given structure shows against its single point, and is then listed as a doubt.", "states": "All of these are r²SCAN+rVV10's, unless a key names another method. An atom's number is its place in the cell, and a bonded neighbour is any atom within about 1.3 times the sum of the covalent radii, which at a saddle can be a mere contact. Energies count from the surface before the step, with any arriving gas far away. A slab's gap and edges are those of the whole thin slab at its k-points, surface states and underside included, so they aren't the material's own. The dipole is the whole cell's, and is positive where its positive end is on top. The room above a site is the mean distance to the inhibitors' nearest heavy atom from points 1.5, 3 and 4.5 Å above it, each counted up to 6 Å. Positions are those of the precursor and the atoms that hold it, with the vacuum along +z.", "rates": "Rates are by transition-state theory, from each named method's energies on r²SCAN+rVV10's structures, with a value for each temperature. The spread is the range of the methods' logarithms. rev-vdW-DF2 and optB88-vdW are close kin, so their agreement shows little. Gases are ideal, with their translation, rigid rotation, symmetry number and spin. Estimated vibrations come from a rule of ours, which turns a gas's rigid motions into soft vibrations and is fitted to calculated ones, so their prefactors are only typical ones. On 919 calculated states, most of them outside that fit, it misses the free energy's thermal part by 12% on average (about 13-fold in a rate at 280 °C), and by far more with bulky ligands, so it's shifted to match a like calculated state where there is one. For a bulky precursor that is bonded or reacting on an insulator's layer, that shift instead comes from fits of ours to how tightly its structure is held, made on about 4,000 calculated states. With each face left out in turn, they miss those states' thermal part by 5% on average (about threefold in a rate at 250 °C). They're less sure in the most crowded states, and at a top that is no saddle. Every site is taken to cover 0.2 nm², to match the calculated one, to ignore its neighbours and to trap each molecule that strikes it while it's empty. Desorption follows from that by detailed balance. “At once” marks a constant over kT/h, about 10¹³ s⁻¹, where this theory fails and no spread is given. A reaction's rate is how fast an unreacted site is converted for good, if that were its only reaction. A product can fall back until its by-product leaves, or until a further step uses it up, which is assumed to take a second. Only the time that a site spends unreacted is counted, so a rate can exceed that step's. The rate includes the wait for a molecule, so it can't exceed the collisions, and methods that all reach that limit may still differ on the barrier. Tunnelling, other conformers and a weakly bound molecule's free gliding are left out, so the spread isn't the whole error. These are single steps on an ideal face, and not rates of growth."}, "known_errors": ["This method's transition states missed our check against measurements: r²SCAN+rVV10 put 18 of 19, mostly of small molecules on silicon and metals, lower against the gas than experiments do, and was off by 0.38 eV on average (76% of their mean size, or 3.7 decades in a rate at 250 °C), and rev-vdW-DF2 by 0.30 eV (59%). A second check judged r²SCAN+rVV10's mean errors by pass marks that we fixed beforehand. Its measurements are mostly of small molecules, and its desorptions mostly of weakly bound ones, near 200 K. The 55 free-energy barriers to desorption from metals were 22% off, mostly too high, which passes, but is no better than guessing one value for all (rev-vdW-DF2 was 30% off, mostly too low, and misses). Without Au and Ag r²SCAN+rVV10's error is 32%, which would miss. The 31 on bare oxides and graphite were 18% off, which passes (rev-vdW-DF2 was 29% off, and misses). The 20 prefactors of desorption were 1.5 decades off, mostly too high, which only just passes, but is no better than guessing one value for all. The 16 free-energy barriers to a first reaction on metals were 26% off, mostly too low, which misses (rev-vdW-DF2 was 26% off, mostly too low, and misses). The 14 free-energy barriers to a layer's decomposition on metals were 51% off, mostly too high, which misses, and is no better than guessing one value for all (rev-vdW-DF2 was 50% off, and misses). The worst was four times too high, in a perfect layer that left its fragments no free site, and 3 more layers gave no value. The 10 chances that a precursor reacts at a collision were 4.2 decades off, too high in 8, which misses, and is no better than guessing one value for all (rev-vdW-DF2 was 4.0 decades off, too high in 8, and misses). About half of those references are our estimates from the dose that saturates a face, whereas the calculation is for its best site. The 12 chances that H₂ or CH₄ reacts at a collision with a metal were 1.6 decades off, too high in 12, which passes (rev-vdW-DF2 was 1.0 decades off, too high in 10, and passes). The 43 full layers' densities were 27% off, which misses. On metals the outcome was right for 42 of 43 molecules that react on heating, and 18 of 27 that leave whole, which misses. Another 5 of its slowest cases hadn't ended. No rate was checked for a precursor of Mo, Ru or Hf, on a native oxide, or for any precursor on a layer.", "The layer is one packing in a small periodic cell, on an ideal slab, and a missing molecule repeats in every cell. A real layer has a range of gaps, and boundaries and dirt, and can spread aside to make room. A co-reactant can also change it, as by hydrolysing a silane's remaining ligands. So these numbers don't say whether a real film grows. No barrier in a layer has been checked against a measurement.", "Forty cases on layers were searched again, from another seed and with twice the effort. In r²SCAN+rVV10, 76 bound states moved by 0.06 eV on average (5% of the binding), and three were lower by 0.2 to 0.9 eV. 126 reactions' tops moved by 0.15 eV (13% of their mean distance from the gas's level): 12 were lower by 0.2 to 1.3 eV, and 14 higher by 0.2 to 1.0. So the fastest rate at 250 °C moved over a hundredfold on 17 of 75 faces. Both searches share their potentials and their rules for sites, and can miss the same path.", "Outside the rates, energies are electronic ones, extrapolated to no smearing, with no zero-point, thermal or entropy terms and no spin–orbit coupling. They hold for this slab and coverage, and the slab's size wasn't varied for this case.", "These are calculated steps on ideal slabs, and no forecast of whether or where a film grows, even where the methods agree. A rule that we built on such steps called 22 of 50 published cases of selective deposition rightly (44%), where always saying “no selectivity” gets 25.", "The SiO₂ slab isn't in its lowest form. The values here count from the slab as it was prepared, unless they say otherwise."], "doubts": ["This is one patch of 1.5 nm² of one glass, whose sites differ from each other and from other patches'. It has strained small rings, and hollows about 5 Å deep."], "on_the_full_layer": {"the_layer_alone": {"room_above_the_roomiest_site_Å": 3.3, "gap_eV": {"r²SCAN+rVV10": 5.14, "HSE06-D3(BJ)": 6.13}, "band_edges_from_the_vacuum_eV": {"r²SCAN+rVV10": {"highest_filled": -6.34, "lowest_empty": -1.2}, "HSE06-D3(BJ)": {"highest_filled": -7.08, "lowest_empty": -0.95}}, "dipole_e_Å": 0.07}, "binding": {"value": {"quantity": "adsorption energy of the whole precursor, which is negative where it binds", "eV": {"r²SCAN+rVV10": -0.64, "HSE06-D3(BJ)": -0.64, "optB88-vdW": -0.83, "rev-vdW-DF2": -0.54, "ωB97M-V": -0.67}, "agreement": "The slab's 5 methods with dispersion agree on the sign, and span 0.29 eV, or 45% of r²SCAN+rVV10's value."}, "held_by": "no bond or hydrogen bond, going by distances", "shortest_distances_Å": {"its H to the face's O": 2.33}, "height_of_its_Ru_above_the_undisturbed_layer's_highest_heavy_atom_Å": 0.7, "bader_charge_of_the_bound_molecule_e": -0.01}, "reactions": [{"sort": "addition of the face's O–H to its tmm ligand and its Ru", "equation": "O–H* + Ru(tmm)(CO)₃ → O–Ru(CO)₃(tmm·H)*"}, {"sort": "loss of its CO to the gas", "equation": "Ru(tmm)(CO)₃ → Ru(tmm)(CO)₂* + CO"}, {"sort": "an attack at a lone pair of the inhibitor's N", "equation": "[C₇H₁₈NO₂Si]* + Ru(tmm)(CO)₃ → [C₇H₁₈NO₂Si]Ru(tmm)(CO)₂* + CO", "outcome": "DFT converged a saddle. On the way in between the inhibitors, the potential found no hump that lay above both its own top of the reaction and a level 1.1 eV under the gas.", "doubts": ["Its by-product was started where a simple model of dispersion holds it well, so it may bind more strongly elsewhere on the surface.", "Some of these results are doubtful; see the notes after them."], "values": [{"quantity": "energy of the saddle, from the layer and the gas apart", "eV": {"r²SCAN+rVV10": 1.05, "HSE06-D3(BJ)": 1.1, "optB88-vdW": 0.71, "rev-vdW-DF2": 1.02, "ωB97M-V": 1.05}, "agreement": "The slab's 5 methods with dispersion agree on the sign, and span 0.39 eV, or 37% of r²SCAN+rVV10's value."}, {"quantity": "barrier, from the bound precursor to the saddle", "eV": {"r²SCAN+rVV10": 1.69, "HSE06-D3(BJ)": 1.73, "optB88-vdW": 1.54, "rev-vdW-DF2": 1.56, "ωB97M-V": 1.72}, "agreement": "The slab's 5 methods with dispersion span 0.19 eV, or 11% of r²SCAN+rVV10's value."}, {"quantity": "reaction energy with all the products on the surface, from the layer and the gas apart", "eV": {"r²SCAN+rVV10": 0.1, "HSE06-D3(BJ)": 0.03, "optB88-vdW": -0.22, "rev-vdW-DF2": 0.13, "ωB97M-V": -0.17}, "agreement": "The slab's 5 methods with dispersion disagree on the sign, and span 0.35 eV, or 350% of r²SCAN+rVV10's value."}, {"quantity": "reaction energy with its last product in the gas, from the layer and the gas apart", "eV": {"r²SCAN+rVV10": 0.3, "HSE06-D3(BJ)": 0.23, "optB88-vdW": 0.05, "rev-vdW-DF2": 0.3, "ωB97M-V": 0.05}, "agreement": "The slab's 5 methods with dispersion agree on the sign, and span 0.25 eV, or 83% of r²SCAN+rVV10's value."}], "states": [{"state": "the reaction's top", "energy_eV": 1.05, "lengths_Å": {"Ru158–N100": 2.87, "Ru158–C169": 2.48}, "height_of_its_Ru_above_the_undisturbed_layer's_highest_heavy_atom_Å": 0.7, "other_changes_among_the_surface's_own_bonds": "O98–H99 parted", "bonded_neighbours_Å": {"N100": "H112 1.01, H111 1.02, C101 1.47", "Ru158": "C173 1.86, C171 1.89, C160 2.08, C162 2.14, C161 2.27, C159 2.33, C169 2.48", "C169": "O170 1.14, Ru158 2.48"}, "bader_charges_e": {"N100": -1.07, "Ru158": 0.89, "C169": 1.06}, "gap_eV": {"r²SCAN+rVV10": 2.71, "HSE06-D3(BJ)": 3.58}, "dipole_e_Å": -0.5}, {"state": "the products on the surface", "energy_eV": 0.1, "lengths_Å": {"Ru158–N100": 2.22, "Ru158–C169": 7.75}, "height_of_its_Ru_above_the_undisturbed_layer's_highest_heavy_atom_Å": 0.4, "other_changes_among_the_surface's_own_bonds": "O98–H99 parted", "bonded_neighbours_Å": {"N100": "H112 1.01, H111 1.03, C101 1.49, Ru158 2.22", "Ru158": "C173 1.85, C171 1.89, C160 2.07, C162 2.19, C161 2.25, C159 2.26, N100 2.22", "C169": "O170 1.13"}, "bader_charges_e": {"N100": -1.06, "Ru158": 0.92, "C169": 1.22}, "gap_eV": {"r²SCAN+rVV10": 3.78, "HSE06-D3(BJ)": 4.61}, "dipole_e_Å": -0.63}, {"state": "the surface without what leaves", "energy_eV": 0.3, "lengths_Å": {"Ru158–N100": 2.23}, "height_of_its_Ru_above_the_undisturbed_layer's_highest_heavy_atom_Å": 0.4, "other_changes_among_the_surface's_own_bonds": "O98–H99 parted", "bonded_neighbours_Å": {"N100": "H112 1.01, H111 1.03, C101 1.49, Ru158 2.23", "Ru158": "C173 1.85, C171 1.88, C160 2.07, C162 2.19, C161 2.25, C159 2.26, N100 2.23"}, "bader_charges_e": {"N100": -1.06, "Ru158": 0.92}, "gap_eV": {"r²SCAN+rVV10": 3.86, "HSE06-D3(BJ)": 4.61}, "dipole_e_Å": -0.61}], "positions_Å": {"the reaction's top": "N100 10.24 5.30 18.51; C101 9.65 3.97 18.73; H111 10.53 5.39 17.53; H112 9.57 6.03 18.72; Ru158 12.14 6.54 20.26; C159 11.98 8.85 20.54; C160 13.13 8.33 19.90; C161 12.97 7.81 18.58; C162 13.97 7.54 20.75; H163 12.04 9.15 21.58; H164 11.21 9.32 19.94; H165 13.83 7.36 18.09; H166 12.24 8.26 17.92; H167 14.85 7.06 20.33; H168 14.06 7.82 21.80; C169 9.79 7.17 20.74; O170 9.23 7.61 21.63; C171 11.90 5.88 22.02; O172 11.89 5.51 23.10; C173 12.97 5.02 19.61; O174 13.65 4.18 19.18"}, "notes_on_the_results": {"doubts": ["Its saddle wasn't followed down to the reactants and the products.", "Bonds that the equation doesn't show have changed in the reaction's top (H99–N129 formed), and its energy includes that.", "Bonds that the equation doesn't show have changed in the products on the surface (H99–N129 formed), and its energy includes that.", "Bonds that the equation doesn't show have changed in the surface without what leaves (H99–N129 formed), and its energy includes that."]}}], "rates": {"celsius": [150, 250, 350], "gas_pressure_Pa": 10, "log10_collisions_with_a_site_per_second": [4.2, 4.2, 4.1], "the_whole_molecule": {"vibrations": "estimated", "entropy_of_adsorption_J_per_mol_K_at_250_C_and_1_bar": -184, "desorption": {"log10_prefactor_per_second_at_250_C": 17.6, "arrhenius_activation_energy_eV_at_250_C": {"r²SCAN+rVV10": 0.52, "optB88-vdW": 0.71, "HSE06-D3(BJ)": 0.52, "ωB97M-V": 0.55}, "log10_rate_constant_per_second": {"r²SCAN+rVV10": [11.3, 12.5, "at once"], "rev-vdW-DF2": [12.4, "at once", "at once"], "optB88-vdW": [9.0, 10.7, 11.8], "HSE06-D3(BJ)": [11.3, 12.5, "at once"], "ωB97M-V": [10.9, 12.2, 13.1], "spread": [3.4, null, null]}}, "log10_share_of_sites_taken_if_it_did_not_react": {"r²SCAN+rVV10": [-7.1, -8.3, -9.2], "rev-vdW-DF2": [-8.2, -9.2, -9.9], "optB88-vdW": [-4.8, -6.5, -7.6], "HSE06-D3(BJ)": [-7.1, -8.3, -9.2], "ωB97M-V": [-6.7, -8.0, -8.9], "spread": [3.4, 2.7, 2.3]}}, "reactions": [{"equation": "O–H* + Ru(tmm)(CO)₃ → O–Ru(CO)₃(tmm·H)*"}, {"equation": "Ru(tmm)(CO)₃ → Ru(tmm)(CO)₂* + CO"}, {"equation": "[C₇H₁₈NO₂Si]* + Ru(tmm)(CO)₃ → [C₇H₁₈NO₂Si]Ru(tmm)(CO)₂* + CO, where the inhibitor's group is in square brackets", "vibrations": "estimated", "over_its_transition_state_from_the_bound_molecule": {"log10_prefactor_per_second_at_250_C": 12.5, "arrhenius_activation_energy_eV_at_250_C": {"r²SCAN+rVV10": 1.69, "rev-vdW-DF2": 1.56, "optB88-vdW": 1.54, "HSE06-D3(BJ)": 1.73, "ωB97M-V": 1.71}, "log10_rate_constant_per_second": {"r²SCAN+rVV10": [-7.5, -3.7, -1.1], "rev-vdW-DF2": [-6.0, -2.5, -0.1], "optB88-vdW": [-5.8, -2.3, 0.1], "HSE06-D3(BJ)": [-8.0, -4.1, -1.4], "ωB97M-V": [-7.9, -4.0, -1.3], "spread": [2.2, 1.8, 1.5]}}, "log10_reverse_rate_constant_per_second": {"r²SCAN+rVV10": [1.0, 3.1, 4.6], "rev-vdW-DF2": [1.7, 3.7, 5.1], "optB88-vdW": [1.2, 3.3, 4.7], "HSE06-D3(BJ)": [-0.4, 2.0, 3.6], "ωB97M-V": [-2.2, 0.6, 2.4], "spread": [3.9, 3.1, 2.7]}, "desorption_of_its_by_product": {"log10_rate_constant_per_second": {"r²SCAN+rVV10": ["at once", "at once", "at once"], "rev-vdW-DF2": ["at once", "at once", "at once"], "optB88-vdW": [12.9, "at once", "at once"], "HSE06-D3(BJ)": ["at once", "at once", "at once"], "ωB97M-V": ["at once", "at once", "at once"]}}, "log10_chance_that_a_colliding_molecule_reacts_before_it_leaves": {"r²SCAN+rVV10": [-18.8, -16.2, -14.4], "rev-vdW-DF2": [-18.4, -15.9, -14.1], "optB88-vdW": [-14.8, -13.0, -11.7], "HSE06-D3(BJ)": [-19.3, -16.6, -14.8], "ωB97M-V": [-18.8, -16.2, -14.4], "spread": [4.5, 3.6, 3.1]}, "log10_rate_per_site_per_second_if_it_were_the_only_reaction": {"r²SCAN+rVV10": [-14.6, -12.0, -10.3], "rev-vdW-DF2": [-14.2, -11.7, -10.0], "optB88-vdW": [-10.6, -8.8, -7.5], "HSE06-D3(BJ)": [-15.1, -12.5, -10.6], "ωB97M-V": [-14.6, -12.0, -10.2], "spread": [4.5, 3.7, 3.1]}}]}}, "on_the_layer_with_one_molecule_missing": {"the_layer_alone": {"room_above_the_roomiest_site_Å": 5.2, "gap_eV": {"r²SCAN+rVV10": 5.17, "HSE06-D3(BJ)": 6.21}, "band_edges_from_the_vacuum_eV": {"r²SCAN+rVV10": {"highest_filled": -6.5, "lowest_empty": -1.33}, "HSE06-D3(BJ)": {"highest_filled": -7.33, "lowest_empty": -1.12}}, "dipole_e_Å": -0.01}, "binding": {"value": {"quantity": "adsorption energy of the whole precursor, which is negative where it binds", "eV": {"r²SCAN+rVV10": -0.79, "HSE06-D3(BJ)": -0.88, "optB88-vdW": -0.98, "rev-vdW-DF2": -0.71, "ωB97M-V": -0.8}, "agreement": "The slab's 5 methods with dispersion agree on the sign, and span 0.27 eV, or 34% of r²SCAN+rVV10's value."}, "held_by": "no bond or hydrogen bond, going by distances", "shortest_distances_Å": {"its Ru to the face's H": 2.78}, "height_of_its_Ru_above_the_undisturbed_layer's_highest_heavy_atom_Å": -0.8, "bader_charge_of_the_bound_molecule_e": 0.03}, "reactions": [{"sort": "addition of the face's O–H to its tmm ligand and its Ru", "equation": "O–H* + Ru(tmm)(CO)₃ → O–Ru(CO)₃(tmm·H)*"}, {"sort": "loss of its CO to the gas", "equation": "Ru(tmm)(CO)₃ → Ru(tmm)(CO)₂* + CO", "outcome": "DFT converged a saddle, which in the learned potential leads from the whole precursor to the products. On the way in between the inhibitors, the potential found no hump that lay above both its own top of the reaction and a level 1.1 eV under the gas.", "values": [{"quantity": "energy of the saddle, from the layer and the gas apart", "eV": {"r²SCAN+rVV10": 1.03, "HSE06-D3(BJ)": 1.04, "optB88-vdW": 0.74, "rev-vdW-DF2": 1.07, "ωB97M-V": 0.96}, "agreement": "The slab's 5 methods with dispersion agree on the sign, and span 0.33 eV, or 32% of r²SCAN+rVV10's value."}, {"quantity": "barrier, from the bound precursor to the saddle", "eV": {"r²SCAN+rVV10": 1.81, "HSE06-D3(BJ)": 1.92, "optB88-vdW": 1.73, "rev-vdW-DF2": 1.77, "ωB97M-V": 1.76}, "agreement": "The slab's 5 methods with dispersion span 0.19 eV, or 10% of r²SCAN+rVV10's value."}, {"quantity": "that top less the same reaction's on the clean face, each from its own reactants apart, in its own cell and at its own best site, which needn't be the same one", "eV": {"r²SCAN+rVV10": -0.01, "HSE06-D3(BJ)": 0.1, "optB88-vdW": 0.04, "rev-vdW-DF2": -0.02, "ωB97M-V": 0.12}, "agreement": "The slab's 5 methods with dispersion lie on both sides of zero, and span 0.14 eV."}, {"quantity": "reaction energy with all the products on the surface, from the layer and the gas apart", "eV": {"r²SCAN+rVV10": 0.7, "HSE06-D3(BJ)": 0.69, "optB88-vdW": 0.48, "rev-vdW-DF2": 0.83, "ωB97M-V": 0.47}, "agreement": "The slab's 5 methods with dispersion agree on the sign, and span 0.36 eV, or 51% of r²SCAN+rVV10's value."}, {"quantity": "reaction energy with its last product in the gas, from the layer and the gas apart", "eV": {"r²SCAN+rVV10": 1.08, "HSE06-D3(BJ)": 1.06, "optB88-vdW": 0.9, "rev-vdW-DF2": 1.17, "ωB97M-V": 0.8}, "agreement": "The slab's 5 methods with dispersion agree on the sign, and span 0.37 eV, or 34% of r²SCAN+rVV10's value."}], "states": [{"state": "the reaction's top", "energy_eV": 1.03, "lengths_Å": {"Ru130–O92": 2.7, "Ru130–C141": 2.66}, "height_of_its_Ru_above_the_undisturbed_layer's_highest_heavy_atom_Å": -1.2, "bonded_neighbours_Å": {"O92": "H93 0.98, Si71 1.64", "Ru130": "C143 1.89, C145 1.89, C132 2.07, C134 2.13, C133 2.27, C131 2.29", "C141": "O142 1.13"}, "bader_charges_e": {"O92": -1.46, "Ru130": 0.85, "C141": 1.08}, "gap_eV": {"r²SCAN+rVV10": 2.94, "HSE06-D3(BJ)": 3.79}, "dipole_e_Å": -0.19}, {"state": "the products on the surface", "energy_eV": 0.7, "lengths_Å": {"Ru130–O92": 2.31, "Ru130–C141": 3.51}, "height_of_its_Ru_above_the_undisturbed_layer's_highest_heavy_atom_Å": -1.5, "bonded_neighbours_Å": {"O92": "H93 0.98, Si71 1.65, Ru130 2.31", "Ru130": "C143 1.87, C145 1.88, C132 2.07, C134 2.15, C131 2.26, C133 2.27, O92 2.31", "C141": "O142 1.12"}, "bader_charges_e": {"O92": -1.45, "Ru130": 0.89, "C141": 1.18}, "gap_eV": {"r²SCAN+rVV10": 3.49, "HSE06-D3(BJ)": 4.46}, "dipole_e_Å": -0.36}, {"state": "the surface without what leaves", "energy_eV": 1.08, "lengths_Å": {"Ru130–O92": 2.32}, "height_of_its_Ru_above_the_undisturbed_layer's_highest_heavy_atom_Å": -1.5, "bonded_neighbours_Å": {"O92": "H93 0.96, Si71 1.66, Ru130 2.32", "Ru130": "C143 1.87, C145 1.88, C132 2.07, C134 2.14, C131 2.25, C133 2.27, O92 2.32"}, "bader_charges_e": {"O92": -1.41, "Ru130": 0.88}, "gap_eV": {"r²SCAN+rVV10": 3.61, "HSE06-D3(BJ)": 4.48}, "dipole_e_Å": -0.41}]}, {"sort": "an attack at a lone pair of the inhibitor's N", "equation": "[C₇H₁₈NO₂Si]* + Ru(tmm)(CO)₃ → [C₇H₁₈NO₂Si]Ru(tmm)(CO)₂* + CO", "outcome": "DFT converged a saddle. On the way in between the inhibitors, the potential found no hump that lay above both its own top of the reaction and a level 1.1 eV under the gas.", "doubts": ["Some of these results are doubtful; see the notes after them."], "values": [{"quantity": "energy of the saddle, from the layer and the gas apart", "eV": {"r²SCAN+rVV10": 1.54, "HSE06-D3(BJ)": 1.63, "optB88-vdW": 1.31, "rev-vdW-DF2": 1.63, "ωB97M-V": 1.49}, "agreement": "The slab's 5 methods with dispersion agree on the sign, and span 0.32 eV, or 21% of r²SCAN+rVV10's value."}, {"quantity": "barrier, from the bound precursor to the saddle", "eV": {"r²SCAN+rVV10": 2.33, "HSE06-D3(BJ)": 2.51, "optB88-vdW": 2.29, "rev-vdW-DF2": 2.34, "ωB97M-V": 2.29}, "agreement": "The slab's 5 methods with dispersion span 0.22 eV, or 9% of r²SCAN+rVV10's value."}, {"quantity": "reaction energy with all the products on the surface, from the layer and the gas apart", "eV": {"r²SCAN+rVV10": 0.47, "HSE06-D3(BJ)": 0.34, "optB88-vdW": 0.2, "rev-vdW-DF2": 0.56, "ωB97M-V": 0.12}, "agreement": "The slab's 5 methods with dispersion agree on the sign, and span 0.44 eV, or 94% of r²SCAN+rVV10's value."}, {"quantity": "reaction energy with its last product in the gas, from the layer and the gas apart", "eV": {"r²SCAN+rVV10": 0.72, "HSE06-D3(BJ)": 0.62, "optB88-vdW": 0.52, "rev-vdW-DF2": 0.79, "ωB97M-V": 0.39}, "agreement": "The slab's 5 methods with dispersion agree on the sign, and span 0.40 eV, or 56% of r²SCAN+rVV10's value."}], "states": [{"state": "the reaction's top", "energy_eV": 1.54, "lengths_Å": {"Ru130–N101": 2.8, "Ru130–C141": 2.48}, "height_of_its_Ru_above_the_undisturbed_layer's_highest_heavy_atom_Å": -0.9, "bonded_neighbours_Å": {"N101": "H112 1.01, H113 1.02, C102 1.46", "Ru130": "C145 1.86, C143 1.88, C132 2.08, C134 2.15, C131 2.29, C133 2.29, C141 2.48", "C141": "O142 1.14, Ru130 2.48"}, "bader_charges_e": {"N101": -1.07, "Ru130": 0.89, "C141": 1.08}, "gap_eV": {"r²SCAN+rVV10": 2.76, "HSE06-D3(BJ)": 3.65}, "dipole_e_Å": -0.7}, {"state": "the products on the surface", "energy_eV": 0.47, "lengths_Å": {"Ru130–N101": 2.22, "Ru130–C141": 5.64}, "height_of_its_Ru_above_the_undisturbed_layer's_highest_heavy_atom_Å": -1.3, "bonded_neighbours_Å": {"N101": "H113 1.02, H112 1.02, C102 1.48, Ru130 2.22", "Ru130": "C145 1.87, C143 1.88, C132 2.07, C134 2.19, C133 2.24, C131 2.26, N101 2.22", "C141": "O142 1.12"}, "bader_charges_e": {"N101": -1.06, "Ru130": 0.92, "C141": 1.2}, "gap_eV": {"r²SCAN+rVV10": 3.34, "HSE06-D3(BJ)": 4.18}, "dipole_e_Å": -0.89}, {"state": "the surface without what leaves", "energy_eV": 0.72, "lengths_Å": {"Ru130–N101": 2.22}, "height_of_its_Ru_above_the_undisturbed_layer's_highest_heavy_atom_Å": -1.3, "bonded_neighbours_Å": {"N101": "H112 1.02, H113 1.02, C102 1.48, Ru130 2.22", "Ru130": "C145 1.86, C143 1.89, C132 2.07, C134 2.19, C133 2.23, C131 2.27, N101 2.22"}, "bader_charges_e": {"N101": -1.06, "Ru130": 0.92}, "gap_eV": {"r²SCAN+rVV10": 3.45, "HSE06-D3(BJ)": 4.25}, "dipole_e_Å": -0.85}], "notes_on_the_results": {"doubts": ["Its saddle wasn't followed down to the reactants and the products."]}}], "rates": {"celsius": [150, 250, 350], "gas_pressure_Pa": 10, "log10_collisions_with_a_site_per_second": [4.2, 4.2, 4.1], "the_whole_molecule": {"vibrations": "estimated", "entropy_of_adsorption_J_per_mol_K_at_250_C_and_1_bar": -184, "desorption": {"log10_prefactor_per_second_at_250_C": 17.6, "arrhenius_activation_energy_eV_at_250_C": {"r²SCAN+rVV10": 0.67, "rev-vdW-DF2": 0.59, "optB88-vdW": 0.87, "HSE06-D3(BJ)": 0.77, "ωB97M-V": 0.69}, "log10_rate_constant_per_second": {"r²SCAN+rVV10": [9.5, 11.1, 12.1], "rev-vdW-DF2": [10.5, 11.8, 12.7], "optB88-vdW": [7.2, 9.2, 10.5], "HSE06-D3(BJ)": [8.4, 10.2, 11.3], "ωB97M-V": [9.4, 10.9, 12.0], "spread": [3.3, 2.6, 2.2]}}, "log10_share_of_sites_taken_if_it_did_not_react": {"r²SCAN+rVV10": [-5.3, -6.9, -8.0], "rev-vdW-DF2": [-6.3, -7.7, -8.6], "optB88-vdW": [-3.0, -5.0, -6.4], "HSE06-D3(BJ)": [-4.2, -6.0, -7.2], "ωB97M-V": [-5.1, -6.8, -7.9], "spread": [3.3, 2.7, 2.2]}}, "reactions": [{"equation": "O–H* + Ru(tmm)(CO)₃ → O–Ru(CO)₃(tmm·H)*"}, {"equation": "Ru(tmm)(CO)₃ → Ru(tmm)(CO)₂* + CO", "vibrations": "estimated", "over_its_transition_state_from_the_bound_molecule": {"log10_prefactor_per_second_at_250_C": 13.3, "log10_rate_constant_per_second": {"r²SCAN+rVV10": [-8.0, -3.9, -1.2], "rev-vdW-DF2": [-7.5, -3.5, -0.8], "optB88-vdW": [-6.9, -3.1, -0.5], "HSE06-D3(BJ)": [-9.2, -4.9, -2.0], "ωB97M-V": [-7.4, -3.5, -0.8], "spread": [2.3, 1.8, 1.5]}}, "log10_rate_per_site_per_second_if_it_were_the_only_reaction": {"r²SCAN+rVV10": [-13.3, -10.8, -9.1], "rev-vdW-DF2": [-13.8, -11.2, -9.4], "optB88-vdW": [-9.9, -8.1, -6.8], "HSE06-D3(BJ)": [-13.4, -10.9, -9.2], "ωB97M-V": [-12.5, -10.2, -8.6], "spread": [3.9, 3.1, 2.6]}}, {"equation": "[C₇H₁₈NO₂Si]* + Ru(tmm)(CO)₃ → [C₇H₁₈NO₂Si]Ru(tmm)(CO)₂* + CO, where the inhibitor's group is in square brackets", "vibrations": "estimated", "over_its_transition_state_from_the_bound_molecule": {"log10_prefactor_per_second_at_250_C": 12.6, "log10_rate_constant_per_second": {"r²SCAN+rVV10": [-15.0, -9.8, -6.2], "rev-vdW-DF2": [-15.1, -9.8, -6.2], "optB88-vdW": [-14.5, -9.4, -5.8], "HSE06-D3(BJ)": [-17.1, -11.5, -7.6], "ωB97M-V": [-14.6, -9.4, -5.9], "spread": [2.6, 2.1, 1.8]}}, "log10_rate_per_site_per_second_if_it_were_the_only_reaction": {"r²SCAN+rVV10": [-20.3, -16.7, -14.1], "rev-vdW-DF2": [-21.4, -17.5, -14.9], "optB88-vdW": [-17.5, -14.4, -12.2], "HSE06-D3(BJ)": [-21.3, -17.5, -14.8], "ωB97M-V": [-19.7, -16.1, -13.7], "spread": [3.9, 3.1, 2.7]}}]}}, "run_times": ["annealing of the layer with the learned potential PET-MAD and D3(BJ), 2 runs (129 to 157 atoms): 355 to 602 s each on 16 vCPUs (AMD EPYC, Intel Xeon).", "search for the precursor's poses on the layer with the learned potential PET-MAD and D3(BJ), 2 runs (146 to 174 atoms): 504 to 967 s each on 16 vCPUs (AMD EPYC, Intel Xeon).", "search for the precursor's reaction in the layer with the learned potential PET-MAD and D3(BJ), 6 runs (146 to 174 atoms): 1,645 to 5,987 s each on 16 vCPUs (AMD EPYC, Intel Xeon).", "r²SCAN+rVV10 relaxation of a molecule in the DFT code, with the learned potential PET-MAD choosing the steps, 2 runs (2 to 17 atoms): 14 to 42 s each on 8 vCPUs (AMD EPYC).", "r²SCAN+rVV10 single point of a molecule in the DFT code, with a search for lower electronic states, 2 runs (2 to 17 atoms): 18 to 45 s each on 8 vCPUs (AMD EPYC).", "r²SCAN+rVV10 relaxation, with the learned potential PET-MAD choosing the steps, 28 runs (129 to 174 atoms): 21 to 436 s each on 16 vCPUs (AMD EPYC, Intel Xeon).", "anneals by molecular dynamics, and relaxations with a learned potential, and not DFT, 10 runs (146 to 174 atoms): 116 to 196 s each on one shared H100.", "r²SCAN+rVV10 single point, with a search for lower electronic states, 21 runs (129 to 174 atoms): 61 to 418 s each on 16 vCPUs (AMD EPYC, Intel Xeon).", "r²SCAN+rVV10 search for a saddle in the DFT code, with the learned potential PET-MAD choosing the steps, 11 runs (146 to 174 atoms): 183 to 1,216 s each on 16 vCPUs (AMD EPYC, Intel Xeon).", "rev-vdW-DF2 single point, with a search for lower electronic states, 3 runs (129 to 174 atoms): 66 to 84 s each on 16 vCPUs (AMD EPYC, Intel Xeon).", "optB88-vdW single point, with a search for lower electronic states, 3 runs (129 to 174 atoms): 47 to 80 s each on 16 vCPUs (AMD EPYC, Intel Xeon).", "HSE06-D3(BJ) single point, with a search for lower electronic states, 3 runs (129 to 174 atoms): 171 to 230 s each on 16 vCPUs (AMD EPYC).", "ωB97M-V single point, with a search for lower electronic states, 3 runs (129 to 174 atoms): 520 to 2,582 s each on 16 vCPUs (AMD EPYC, Intel Xeon).", "rev-vdW-DF2 single point of a molecule in the DFT code, with a search for lower electronic states, 2 runs (2 to 17 atoms): 12 to 36 s each on 8 vCPUs (AMD EPYC).", "optB88-vdW single point of a molecule in the DFT code, with a search for lower electronic states, 2 runs (2 to 17 atoms): 10 to 38 s each on 8 vCPUs (AMD EPYC).", "HSE06-D3(BJ) single point of a molecule in the DFT code, with a search for lower electronic states (17 atoms): 16 s on one H200.", "ωB97M-V single point of a molecule in the DFT code, with a search for lower electronic states (17 atoms): 24 s on one H200.", "HSE06-D3(BJ) single point of a molecule in the DFT code, with a search for lower electronic states (2 atoms): 11 s on 8 vCPUs (AMD EPYC).", "ωB97M-V single point of a molecule in the DFT code, with a search for lower electronic states (2 atoms): 28 s on 8 vCPUs (AMD EPYC).", "rev-vdW-DF2 single points on 9 structures in the DFT code, with a search for lower electronic states, 2 runs (146 to 174 atoms): 535 to 1,136 s each on 16 vCPUs (AMD EPYC, Intel Xeon).", "optB88-vdW single points on 9 structures in the DFT code, with a search for lower electronic states, 2 runs (146 to 174 atoms): 395 to 533 s each on 16 vCPUs (AMD EPYC).", "HSE06-D3(BJ) single points on 9 structures in the DFT code, with a search for lower electronic states, 2 runs (146 to 174 atoms): 1,658 to 2,407 s each on 16 vCPUs (AMD EPYC).", "a run of the DFT code that needed more memory (174 atoms): 8,515 s on 16 vCPUs (Intel Xeon).", "ωB97M-V single points on 9 structures in the DFT code, with a search for lower electronic states (174 atoms): 5,121 s on 32 vCPUs (AMD EPYC).", "ωB97M-V single points on 9 structures in the DFT code, with a search for lower electronic states (146 atoms): 10,108 s on 16 vCPUs (AMD EPYC)."]}